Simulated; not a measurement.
{"formula": "BaZnO2", "space_group": "P3_121", "property": "point defect", "of": {"defect": "N on O's site"}, "method": {"name": "HSE06 supercell at one k-point, with the atoms held where r²SCAN left them after a search in PBEsol, and corrected for its size", "program": "VASP 6.6.1, with our DFT code for the band gap and the permittivities, and pydefect 0.10.1 for the correction", "known_error": "Only two deep acceptors' levels were checked, which were 0.06 and 0.13 eV deeper than measured."}, "notes": ["Charges from +3 to −1 were calculated, in a supercell of 72 atoms whose images lie 10.2 Å apart. There, at one mean-value k-point, away from Γ, VASP relaxed 16 defect structures with PBEsol, and then, with r²SCAN, the best at each charge that the defect held. A relaxation stops, often at its first step in the second functional, once it is predicted to gain under 4 meV more in the first or 8 meV in the second, and that gain is counted. One that runs out of steps may have up to 50 meV left. The size correction (after Kumagai and Oba) uses a static permittivity of 13.2 to 14.4 by axis.", "Each charge's spin was chosen in PBEsol, at a k-point that splits degenerate levels, so a higher one may be the true one. Only the nearest neighbours are listed, so longer bonds may be left out.", "The remaining notes are on the crystal's structure and ground state.", "The gap in r²SCAN is typically 20 to 30% too narrow, by our tests."], "caution": "Some of these results are doubtful; see the notes after them.", "structure": {"cell": {"a": 5.88, "c": 6.729}, "sites": [["Ba", "3a", 0.3458, 0, "1/3"], ["Zn", "3b", 0.4162, 0, "5/6"], ["O", "6c", 0.1269, 0.7035, 0.9592]], "relaxed_in": "r²SCAN", "starting_structure": "a measured one from the Crystallography Open Database"}, "values": {"host_band_gap_eV": 3.94, "stable_charges": [3, 2, 0, -1], "further_charges_may_be_stable": true, "transition_levels": [{"charges": "+3/+2", "above_valence_band_eV": 0.88, "below_conduction_band_eV": 3.06}, {"charges": "+2/0", "above_valence_band_eV": 0.9, "below_conduction_band_eV": 3.04}, {"charges": "0/-1", "above_valence_band_eV": 2.15, "below_conduction_band_eV": 1.79}]}, "ground_state": {"method": "r²SCAN", "program": "our DFT code", "energy_above_hull_meV_per_atom": 0, "magnetic_order": "none"}, "notes_on_the_results": {"notes": ["VASP then ran HSE06 on five of the defect's structures and on the perfect cell, with the atoms held. Those are the states that were stable in r²SCAN or might become so, and the hybrid hasn't tested any other charge. The valence-band top is the perfect cell's highest level, moved by r²SCAN's step from its k-point to the true top, and the gap of 3.9 eV is HSE06's by our DFT code.", "As the Fermi level rises through the gap, the defect's charge goes from +3 to +2, then 0, then −1. (+3/+2) lies 0.88 eV above the valence-band top and 3.06 eV below the conduction-band bottom. (+2/0) lies 0.90 eV above the valence-band top and 3.04 eV below the conduction-band bottom. It takes more than one electron at once, but there the charge +1 lies 0.09 eV higher, so near that a negative U isn't shown. (0/−1) lies 2.15 eV above the valence-band top and 1.79 eV below the conduction-band bottom.", "Counting from the valence-band top, the study from r²SCAN's energies, in the same gap, has (+3/+1) at 0.75 eV; (+1/0) at 1.05 eV; (0/−1) at 2.21 eV.", "At a charge of −1, it has 2 Zn at 1.88 to 1.95 Å and 2 Ba at 2.63 to 2.67 Å, where O had 2 Zn at 1.92 to 2.02 Å and 2 Ba at 2.66 to 2.70 Å. At a charge of 0, with one unpaired electron and 80% of the atoms' spin on one N, it has 2 Zn at 1.91 to 1.99 Å and 2 Ba at 2.76 to 2.81 Å, where O had 2 Zn at 1.92 to 2.02 Å and 2 Ba at 2.66 to 2.70 Å. At a charge of +2, with one unpaired electron and 90% of the atoms' spin on one N and one O, it has 1 O at 1.37 Å, 2 Zn at 1.98 to 2.07 Å and 1 Ba at 2.82 Å, where O had 2 Zn at 1.92 to 2.02 Å and 2 Ba at 2.66 to 2.70 Å, and one O atom has moved 2.1 Å towards the defect's site. At a charge of +3, with two unpaired electrons and 85% of the atoms' spin on one N and one O, it has 1 O at 1.27 Å, 1 Zn at 2.05 Å and 1 Ba at 2.88 Å, where O had 2 Zn at 1.92 to 2.02 Å and 2 Ba at 2.66 to 2.70 Å, and one O atom has moved 2.3 Å towards the defect's site.", "At a charge of +3, HSE06 leaves a force of 1.3 eV/Å, net of any in the perfect cell, on an atom, so that state might gain up to some tenths of an eV by relaxing.", "HSE06 often makes so wide a gap too narrow, by a few tenths of an eV or, in the widest, by over 2 eV, so levels may lie further from one edge or both than is given, and one just inside the true gap may be missed."]}, "run_times": {"this_property": ["Our DFT code, r²SCAN single point (12 atoms, 4×4×4 k-mesh): 11 s on 4 vCPUs (Intel Xeon Platinum 8488C).", "Our DFT code, HSE06 single point with band energies (12 atoms, 4×4×4 k-mesh, bands at 1 k-point): 26 s on 16 vCPUs (AMD EPYC).", "Our DFT code, r²SCAN single point with band energies (12 atoms, 5×5×5 k-mesh, bands at 4 k-points): 8 s on 4 vCPUs (AMD EPYC 9R45).", "Our DFT code, r²SCAN DFPT Γ-point phonons, permittivity and Born charges with their ground state (12 atoms, 100 k-points, 100-point k-mesh for the density and further k-points of its own for the field's response): 86 s on 4 vCPUs (AMD EPYC 9R45).", "pydefect, finite-size charge corrections, 22 runs: 2 to 3 s each on 4 vCPUs, summing to 47 s.", "Its runs, timed or not, include those on the perfect crystal, and the semilocal search for the defect's structures."]}}